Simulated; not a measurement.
{"material": "amorphous SiO₂/largely crystalline HfO₂ with an oxide layer of 75% Tl and 25% Sc", "family": "dipole layers between amorphous silica and largely crystalline hafnia", "design": {"dopant": "Sc", "codopant": "Tl", "share": 75}, "added_cations_1e14_per_cm2": {"Sc": 1.81, "Tl": 5.44}, "method": "Learned potentials made this structure. NEP89 quenched the two films, and PET-MAD relaxed them, and then, with every mass set to 25 u, melted the middle of the stack at 5000 K, held it at 3200 K for 4.5 ps, cooled it to 1400 K in 9 ps and then to 100 K, and relaxed it. r²SCAN at 500 eV (PAW, Γ point, dipole correction) then relaxed it for up to 12 steps, towards 0.12 eV/Å. Atoms tagged 0 stayed where the potentials put them, and those tagged 2 moved as one body. The undoped stacks' and crystalline oxides' values were calculated beforehand in the DFT code, with the same PAW files. A threshold shift is the vacuum step of a blank, which is the same stack with a layer of HfO₂, less this stack's.", "check_against_measurements": "This method missed its check: for six elements, differences between mean shifts were 0.32 V off, where 0.25 was allowed and predicting no change gives 0.44. That supports a large change's direction, and not its size. The other quantities are unchecked. Measured with Sc alone, in other stacks: −0.05 V for a whole film of its oxide, with fixed charge taken out (Adachi et al., ECS Transactions 11(4), 157, 2007). No measured shift was compared for Tl.", "limits": "There is no silicon channel, gate metal or fixed charge, and the layer was put at the interface by hand. The potentials have no explicit long-range electrostatics. PET-MAD's energies favour large dipoles more than r²SCAN's do, so it probably exaggerates differences between layers. The slab's free faces can set its gap. The melt's height is fixed by an assumed volume for each oxide, which the added thickness mostly repeats.", "note": "This is one small glass. Its step scatters from glass to glass by 0.6 to 1.2 V, depending on the layer, so only the mean of many is a prediction. A state's shares are as the DFT code divides it among the atoms, and another division would give other shares.", "zero_of_the_shifts": "The blank only adds HfO₂ to HfO₂, which should shift nothing, yet its vacuum step lies 0.26 ± 0.05 V from that of the stack with no layer, for an unknown cause. So the zero of these shifts is unsure by about that much, and those from the blank were mostly more negative than the measured ones.", "threshold_shift_of_all_cells_V": {"mean": -1.043, "standard_error": 0.072, "cells": 125, "mean_from_the_stack_with_no_layer": -0.776}, "r2SCAN": {"vacuum_step_hafnia_less_silica_eV": -0.653, "slab_gap_eV": 3.449, "highest_filled_state_shares": {"O": 0.67, "Si": 0.04, "Hf": 0.0, "Tl": 0.29, "Sc": 0.0}, "lowest_empty_state_shares": {"O": 0.28, "Si": 0.01, "Hf": 0.03, "Tl": 0.68, "Sc": 0.0}, "threshold_shift_V": -1.242, "largest_force_left_eV_per_angstrom": 0.12, "dopants": {"Sc": {"effective_coordination_number": 4.7, "oxygen_bond_angstrom": 2.106, "share_of_its_oxygens_on_Si": 0.7, "share_of_its_oxygens_on_Hf": 0.5}, "Tl": {"effective_coordination_number": 3.02, "oxygen_bond_angstrom": 2.606, "share_of_its_oxygens_on_Si": 0.83, "share_of_its_oxygens_on_Hf": 0.33}}, "Si_O_Si_bridges": 42, "oxygens_on_one_Si": 12, "O_O_bonds": 0}, "structure_from_the_learned_potentials": {"cell_angstrom": [10.5, 10.5, 29.0], "elements": "O O O O Si Si O Si Si Si Si O O Si O O O O Si O O O Si O O O Si Si O Si Si Si Si O O O O Si O O O Si O Si O O O O Si O O O O O O Si Si O Si O O O O O Si O O O O Si O O Hf O O O O O O O O O O O O O O Hf O Hf O Hf O O Hf O O O O O Hf Hf O Hf O O O O O Hf O Hf Hf Hf O Hf O Hf O Hf O O O O O O Hf Hf Hf O Hf O O O Hf Hf Hf O O O O Hf Hf O O Tl Tl Tl O O Sc O Tl O O Tl Tl Sc", "tags": "11100110101111110100100100100100010101110111101110000011010011101010010111211112112221122211221212112121222222211222121212121112221211212112111211111111111111", "positions_angstrom": [[1.172, 3.734, 11.094], [9.693, 8.766, 16.092], [4.083, 5.542, 12.353], [1.158, 9.436, 7.248], [10.282, 9.322, 8.054], [7.49, 6.248, 14.926], [3.19, 0.135, 13.03], [3.871, 9.848, 6.562], [0.494, 3.398, 12.558], [7.702, 5.45, 6.514], [3.505, 0.33, 9.404], [3.804, 7.006, 10.17], [1.628, 6.143, 11.015], [0.518, 7.918, 16.499], [7.952, 7.798, 14.493], [8.718, 5.732, 11.869], [6.388, 6.367, 6.314], [0.873, 10.196, 11.882], [8.786, 3.986, 8.907], [4.925, 8.612, 6.392], [10.237, 4.718, 9.224], [4.45, 1.598, 8.884], [5.206, 7.167, 7.075], [9.964, 1.417, 10.313], [5.641, 7.363, 8.64], [8.546, 9.056, 5.474], [5.748, 5.429, 12.433], [4.771, 2.083, 7.37], [7.656, 3.997, 5.779], [1.192, 4.881, 9.954], [1.164, 9.407, 5.636], [3.706, 4.853, 7.97], [9.131, 0.048, 5.877], [4.889, 4.875, 9.114], [3.899, 6.18, 7.035], [8.031, 3.594, 10.261], [9.299, 10.493, 7.507], [8.238, 4.226, 11.798], [5.486, 9.311, 12.829], [6.254, 6.079, 13.812], [9.624, 7.906, 7.594], [0.564, 0.306, 10.396], [1.687, 9.028, 16.495], [8.222, 9.135, 15.409], [4.132, 10.042, 10.666], [0.422, 7.996, 5.228], [2.0, 0.8, 9.748], [6.157, 6.269, 11.058], [5.195, 6.336, 9.76], [3.931, 3.467, 7.139], [6.352, 2.299, 7.238], [4.395, 0.877, 6.327], [0.125, 0.099, 5.171], [2.744, 9.601, 5.378], [8.648, 0.048, 14.736], [1.583, 0.486, 13.107], [9.46, 7.758, 5.958], [8.774, 5.281, 14.957], [7.792, 2.586, 6.585], [8.871, 6.288, 5.738], [6.636, 4.052, 12.327], [9.336, 3.214, 12.485], [8.156, 0.799, 18.176], [8.246, 1.367, 5.595], [4.035, 9.482, 12.208], [8.867, 2.793, 7.796], [1.279, 2.051, 12.952], [2.251, 5.004, 8.669], [7.91, 5.144, 8.119], [3.094, 6.663, 11.56], [3.472, 9.816, 8.15], [0.032, 9.431, 9.622], [1.478, 2.532, 18.139], [1.092, 0.051, 14.545], [1.232, 9.478, 23.826], [0.88, 6.421, 16.035], [3.108, 8.076, 12.362], [6.709, 6.131, 16.318], [5.621, 4.114, 18.118], [6.474, 5.979, 23.829], [5.406, 5.946, 19.865], [2.801, 4.232, 18.123], [1.546, 7.727, 22.01], [9.29, 9.482, 23.777], [9.286, 5.987, 23.784], [8.156, 5.95, 20.136], [8.11, 4.19, 18.195], [5.327, 0.73, 23.398], [4.077, 4.237, 21.817], [7.919, 5.983, 22.307], [2.94, 9.538, 20.152], [4.347, 7.728, 19.708], [4.076, 0.73, 21.812], [6.802, 4.232, 22.014], [6.839, 5.962, 18.383], [6.801, 0.731, 22.013], [2.903, 5.876, 20.173], [4.032, 5.99, 23.775], [8.157, 9.512, 20.123], [0.186, 5.987, 19.972], [5.33, 4.231, 23.401], [4.265, 0.787, 19.668], [6.8, 7.732, 22.016], [4.244, 4.172, 19.661], [1.55, 0.73, 22.009], [9.329, 0.731, 21.823], [9.288, 2.481, 23.778], [6.475, 9.482, 23.829], [1.547, 4.234, 22.004], [2.664, 9.479, 22.293], [4.033, 9.482, 23.766], [9.515, 0.706, 19.652], [1.694, 9.524, 18.546], [0.084, 0.729, 23.404], [9.328, 4.234, 21.824], [5.326, 7.731, 23.402], [0.332, 0.553, 17.941], [0.085, 4.23, 23.405], [5.594, 7.748, 18.105], [0.082, 7.728, 23.408], [2.858, 7.655, 18.344], [1.231, 5.976, 23.828], [5.41, 9.52, 19.875], [1.231, 2.483, 23.821], [0.574, 2.54, 16.225], [2.905, 2.486, 20.076], [6.839, 2.487, 18.603], [2.667, 5.981, 22.296], [7.917, 9.481, 22.306], [4.034, 2.482, 23.766], [9.497, 4.269, 19.646], [6.475, 2.481, 23.825], [0.18, 9.476, 19.919], [5.638, 0.834, 18.094], [7.919, 2.481, 22.304], [9.458, 7.732, 19.741], [2.666, 2.483, 22.291], [0.746, 4.469, 13.751], [5.457, 2.472, 20.062], [9.329, 7.728, 21.823], [0.348, 7.697, 18.138], [1.641, 5.939, 18.582], [6.849, 9.485, 18.392], [4.076, 7.73, 21.814], [6.962, 9.382, 16.35], [3.951, 10.26, 15.758], [7.725, 8.297, 11.74], [7.77, 0.917, 10.025], [0.158, 2.495, 19.642], [8.104, 7.706, 18.288], [10.365, 0.624, 15.886], [8.182, 2.483, 20.175], [4.305, 6.786, 15.884], [0.3, 4.45, 17.934], [2.836, 0.767, 18.123], [10.48, 6.909, 13.081], [6.618, 0.998, 13.531], [0.007, 4.544, 15.645]]}, "structure_after_r2SCAN": {"cell_angstrom": [10.5, 10.5, 29.0], "elements": "O O O O Si Si O Si Si Si Si O O Si O O O O Si O O O Si O O O Si Si O Si Si Si Si O O O O Si O O O Si O Si O O O O Si O O O O O O Si Si O Si O O O O O Si O O O O Si O O Hf O O O O O O O O O O O O O O Hf O Hf O Hf O O Hf O O O O O Hf Hf O Hf O O O O O Hf O Hf Hf Hf O Hf O Hf O Hf O O O O O O Hf Hf Hf O Hf O O O Hf Hf Hf O O O O Hf Hf O O Tl Tl Tl O O Sc O Tl O O Tl Tl Sc", "tags": "11100110101111110100100100100100010101110111101110000011010011101010010111211112112221122211221212112121222222211222121212121112221211212112111211111111111111", "positions_angstrom": [[1.036, 3.856, 11.184], [8.945, 8.595, 16.238], [3.876, 5.487, 12.184], [1.158, 9.436, 7.248], [10.282, 9.322, 8.054], [6.97, 6.122, 15.027], [2.949, 0.141, 13.054], [3.871, 9.848, 6.562], [0.306, 3.433, 12.607], [7.702, 5.45, 6.514], [3.487, 0.34, 9.405], [3.725, 7.078, 10.103], [1.504, 6.243, 10.92], [-0.196, 7.83, 16.633], [7.342, 7.692, 14.562], [8.574, 5.685, 11.908], [6.388, 6.367, 6.314], [0.673, 10.29, 11.858], [8.786, 3.986, 8.907], [4.925, 8.612, 6.392], [10.224, 4.721, 9.187], [4.45, 1.598, 8.884], [5.206, 7.167, 7.075], [9.951, 1.505, 10.165], [5.641, 7.363, 8.64], [8.546, 9.056, 5.474], [5.529, 5.349, 12.374], [4.771, 2.083, 7.37], [7.656, 3.997, 5.779], [1.146, 4.914, 9.949], [1.164, 9.407, 5.636], [3.706, 4.853, 7.97], [9.131, 0.048, 5.877], [4.862, 4.906, 9.138], [3.899, 6.18, 7.035], [7.973, 3.596, 10.224], [9.299, 10.493, 7.507], [8.085, 4.193, 11.775], [5.291, 9.435, 12.961], [5.841, 5.847, 13.855], [9.624, 7.906, 7.594], [0.517, 0.369, 10.342], [0.824, 9.094, 16.577], [7.557, 9.036, 15.486], [4.069, 10.082, 10.712], [0.422, 7.996, 5.228], [1.982, 0.824, 9.741], [6.018, 6.325, 11.121], [5.128, 6.383, 9.771], [3.931, 3.467, 7.139], [6.352, 2.299, 7.238], [4.395, 0.877, 6.327], [0.125, 0.099, 5.171], [2.744, 9.601, 5.378], [8.124, -0.093, 14.81], [1.352, 0.533, 13.116], [9.46, 7.758, 5.958], [8.269, 5.176, 15.087], [7.792, 2.586, 6.585], [8.871, 6.288, 5.738], [6.461, 4.007, 12.214], [9.166, 3.154, 12.464], [7.33, 0.714, 18.29], [8.246, 1.367, 5.595], [3.866, 9.538, 12.253], [8.867, 2.793, 7.796], [1.164, 2.122, 12.981], [2.251, 5.004, 8.669], [7.91, 5.144, 8.119], [2.976, 6.713, 11.469], [3.472, 9.816, 8.15], [0.022, 9.461, 9.614], [0.705, 2.453, 18.281], [0.739, 0.091, 14.509], [0.405, 9.399, 23.91], [0.284, 6.342, 16.238], [3.013, 8.094, 12.323], [6.116, 6.065, 16.383], [4.832, 4.051, 18.206], [5.647, 5.901, 23.913], [4.607, 5.886, 19.93], [2.021, 4.151, 18.215], [0.719, 7.649, 22.093], [8.462, 9.404, 23.86], [8.459, 5.908, 23.868], [7.347, 5.872, 20.207], [7.323, 4.102, 18.285], [4.5, 0.651, 23.482], [3.25, 4.158, 21.9], [7.092, 5.904, 22.391], [2.143, 9.464, 20.25], [3.54, 7.652, 19.775], [3.249, 0.651, 21.895], [5.975, 4.153, 22.097], [6.062, 5.869, 18.462], [5.974, 0.652, 22.097], [2.1, 5.82, 20.239], [3.205, 5.911, 23.858], [7.344, 9.431, 20.206], [-0.614, 5.897, 20.02], [4.504, 4.153, 23.485], [3.472, 0.709, 19.767], [5.974, 7.653, 22.1], [3.448, 4.114, 19.742], [0.723, 0.651, 22.093], [8.502, 0.653, 21.907], [8.461, 2.402, 23.862], [5.648, 9.403, 23.913], [0.72, 4.155, 22.088], [1.837, 9.4, 22.377], [3.206, 9.404, 23.85], [8.7, 0.638, 19.747], [0.878, 9.458, 18.684], [-0.743, 0.651, 23.488], [8.501, 4.155, 21.908], [4.499, 7.652, 23.486], [-0.461, 0.497, 18.064], [-0.742, 4.152, 23.489], [4.814, 7.674, 18.153], [-0.745, 7.65, 23.491], [2.066, 7.611, 18.399], [0.404, 5.898, 23.911], [4.619, 9.441, 19.93], [0.404, 2.405, 23.904], [-0.007, 2.39, 16.286], [2.086, 2.405, 20.152], [6.036, 2.416, 18.694], [1.84, 5.903, 22.38], [7.09, 9.403, 22.389], [3.207, 2.404, 23.849], [8.701, 4.187, 19.732], [5.648, 2.402, 23.909], [-0.629, 9.406, 20.042], [4.82, 0.764, 18.157], [7.092, 2.402, 22.388], [8.662, 7.651, 19.836], [1.839, 2.404, 22.375], [0.406, 4.456, 13.869], [4.645, 2.398, 20.141], [8.502, 7.65, 21.907], [-0.415, 7.648, 18.26], [0.858, 5.86, 18.633], [6.08, 9.411, 18.471], [3.249, 7.651, 21.897], [6.255, 9.327, 16.371], [3.243, 10.674, 15.997], [7.452, 8.462, 11.934], [7.755, 0.91, 9.998], [-0.656, 2.423, 19.756], [7.324, 7.646, 18.381], [9.94, 0.384, 15.919], [7.367, 2.407, 20.263], [3.975, 7.361, 15.808], [-0.469, 4.327, 17.997], [2.05, 0.684, 18.225], [10.246, 6.863, 13.129], [6.052, 1.108, 13.974], [-0.5, 4.412, 15.724]]}, "run_times": ["melt and quench of 2 cells with the learned potential PET-MAD, 64 runs (158 atoms): 2,250 to 5,019 s each on 4 vCPUs (AMD EPYC, Intel Xeon).", "r²SCAN relaxation, 125 runs (158 atoms): 89 to 966 s each on 16 vCPUs (AMD EPYC, Intel Xeon).", "HSE06 single point, 4 runs (158 atoms): 521 to 695 s each on 16 vCPUs (AMD EPYC, Intel Xeon)."]}